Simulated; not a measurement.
{"formula": "PtCu6Ag", "space_group": "P4/mmm", "property": "electric field gradients and quadrupole couplings", "method": {"name": "r²SCAN", "program": "dft", "known_error": "These runs use's own PAW data, which differ from the ground state's."}, "notes": ["The gradients are for atoms at rest. Vzz is the tensor's principal value of largest size. A coupling is the size of eQVzz/h, for the isotope's tabulated quadrupole moment Q (Stone, IAEA, INDC(NDS)-0833, 2021). A site's number counts its element's sites in the structure's order.", "Spin–orbit coupling is left out, which can move the gradients at and beside Pt. In our tests it moved some heavy elements' by next to nothing, and Bi's in Bi₂Se₃ by over half.", "We haven't compared a gradient at Pt with measurement, so the known error doesn't cover it."], "caution": "Some of these results are doubtful; see the notes after them.", "structure": {"cell": {"a": 3.716, "c": 7.361}, "sites": [["Pt", "1a", 0, 0, 0], ["Cu", "1c", 0.5, 0.5, 0], ["Cu", "1d", 0.5, 0.5, 0.5], ["Cu", "4i", 0, 0.5, 0.2459], ["Ag", "1b", 0, 0, 0.5]], "relaxed_in": "r²SCAN", "starting_structure": "a calculated one from the Alexandria database"}, "values": {"sites": {"Pt": {"Vzz_1e21_V_per_m2": -0.69, "asymmetry": 0.0, "Vzz_axis": "along c"}, "Cu1": {"Vzz_1e21_V_per_m2": 3.13, "asymmetry": 0.0, "isotope": "63Cu", "quadrupole_coupling_size_MHz": 16.7, "highest_NQR_line_MHz": 8.33}, "Cu2": {"Vzz_1e21_V_per_m2": 0.92, "asymmetry": 0.0, "isotope": "63Cu", "quadrupole_coupling_size_MHz": 4.92, "highest_NQR_line_MHz": 2.46}, "Cu3": {"Vzz_1e21_V_per_m2": 2.15, "asymmetry": 0.27, "isotope": "63Cu", "quadrupole_coupling_size_MHz": 11.4, "highest_NQR_line_MHz": 5.78}, "Ag": {"Vzz_1e21_V_per_m2": null}}}, "ground_state": {"method": "r²SCAN", "program": "dft", "energy_above_hull_meV_per_atom": 45, "magnetic_order": "none"}, "notes_on_the_results": {"notes": ["In 10²¹ V/m², Vzz comes out as −0.01 (asymmetry 0.00) at Ag. That isn't given as a value, since it changes much with the k-points.", "At Pt, a coarser mesh of k-points changes the gradient by 5%.", "By Löwdin's projections in the DFT code, Pt's d orbitals hold 9.29 electrons, and dxy + dx²−y² − (dxz + dyz)/2 − dz² is −0.01, with z along the axis of Vzz. These counts move charge from anions to cations, so they compare only between sites with like neighbours, and to about 0.03 electron. A positive imbalance makes Vzz more positive, but uneven p orbitals, which aren't counted, often outweigh it.", "The gradient at Pt is what is left of large parts that cancel.", "At Cu1, Cu2 and Cu3, a coarser mesh of k-points may change the gradient by up to a quarter, or by 0.04 × 10²¹ V/m² where it is small."]}, "run_times": {"this_property": ["r²SCAN single point with electric field gradients (8 atoms, 3,872 k-points): 61 s on 4 vCPUs (Intel Xeon).", "r²SCAN single point with electric field gradients on a coarser k-mesh as a check (8 atoms, 1,728 k-points): 53 s on 4 vCPUs (Intel Xeon).", "r²SCAN single point (8 atoms, 968 k-points): 32 s on 4 vCPUs (AMD EPYC).", "Together these used 9.7 vCPU-minutes."]}}